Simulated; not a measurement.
{"formula": "RbNa2In3Br6", "space_group": "C2/m", "property": "refractive index and optical absorption", "method": {"name": "r²SCAN+rVV10 by independent particles, moved to HSE06's gap, without excitons, local fields, phonons or spin–orbit coupling", "program": "dft", "known_error": "In our tests on 54 crystals with direct gaps over 1.2 eV, it missed the refractive index measured below the gap by 3% on average, while Abbe numbers were about a quarter too high, and absorption near the edge was often only half the measured."}, "notes": ["The onsets share the error of HSE06's gap. In our tests on 31 oxides and halides of Zn, Cd, Ga, In, Ge, Sn or Sb, HSE06's gap was nearly always narrower than the measured one, by 0.55 eV on average.", "Coordinates of k are in the reciprocal axes of the conventional cell.", "The remaining notes are on the crystal's structure and ground state.", "The gap of a halide in r²SCAN+rVV10 is typically 25 to 35% too narrow, by our tests."], "values": {"refractive_index_at_long_wavelengths": 2.0, "electronic_permittivity": 4.0, "refractive_index_at_589_nm": 2.1, "refractive_index_at_589_nm_by_polarisation": {"at 39° from a": 2.08, "along b": 2.09, "at 27° from c": 2.12}, "birefringence_at_long_wavelengths": 0.035, "birefringence_at_589_nm": 0.041, "abbe_number": 13, "onset_of_direct_absorption_at_1_per_μm_eV": 3.3, "onset_above_band_gap_eV": 0.13, "onset_of_direct_absorption_at_10_per_μm_eV": 3.94, "direct_absorption_at_589_nm_per_μm": 0, "efficiency_of_an_ideal_solar_cell_0.5_μm_thick_by_direct_absorption_percent": 2.3}, "structure": {"cell": {"a": 19.851, "b": 4.458, "c": 9.126, "beta": 102.05}, "sites": [["Rb", "2a", 0, 0, 0], ["Na", "4i", 0.3236, 0, 0.6566], ["In", "2c", 0, 0, 0.5], ["In", "4i", 0.3365, 0, 0.1752], ["Br", "4i", 0.1749, 0, 0.5751], ["Br", "4i", 0.1839, 0, 0.1192], ["Br", "4i", 0.47, 0, 0.7291]], "relaxed_in": "r²SCAN+rVV10", "starting_structure": "a calculated one from the Alexandria database"}, "ground_state": {"method": "r²SCAN+rVV10", "program": "dft", "energy_above_hull_meV_per_atom": 61, "magnetic_order": "none"}, "notes_on_the_results": {"notes": ["Every transition is moved up by 0.47 eV, which makes the least direct gap 3.17 eV, as in HSE06. That is also its band gap.", "The transition across r²SCAN+rVV10's least direct gap, at the zone-boundary point k = (1, 0, −0.5), is allowed: its Kane energy 2|p|²/m is 1.25 eV, as a mean over polarisations.", "Some polarisation reaches 1 per μm at 3.18 eV, and at 3.59 eV all of them do, a spread of 0.41 eV. The first polarisation lies at 36° from c and the last along b, 90° apart.", "Up to 10 eV, the mean ε₂, smoothed by 0.1 eV, has peaks of 3.2 at 4.3 eV, 7.3 at 5.5 eV, 4.3 at 7.3 eV and 2.8 at 8.8 eV.", "Sunlight (AM1.5G) offers 1.2 mA/cm² above the band gap of 3.17 eV, of which a film 500 nm thick on a mirror, with no reflection at its front, absorbs 0.9. With only the radiative loss of a perfect absorber with that gap, a film's efficiency would be 2.3%."]}, "run_times": {"this_property": ["HSE06 single point with band energies (12 atoms, 30 k-points, bands at 8 k-points): 19 s on 16 vCPUs (AMD EPYC).", "r²SCAN+rVV10 single point with independent-particle optics (12 atoms, 60 k-points, 123 bands, k·p interpolation between the k-points): 2.7 min on 4 vCPUs (Intel Xeon).", "r²SCAN+rVV10 single point with independent-particle optics (12 atoms, 60 k-points, 1 k-point for the optics, 29 empty bands): 86 s on 4 vCPUs (Intel Xeon).", "Together these used 22 vCPU-minutes."]}}